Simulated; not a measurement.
{"material": "amorphous SiO₂/largely crystalline HfO₂ with an oxide layer of 75% Sn and 25% C", "family": "dipole layers between amorphous silica and largely crystalline hafnia", "design": {"dopant": "C", "codopant": "Sn", "share": 75}, "added_cations_1e14_per_cm2": {"C": 1.81, "Sn": 5.44}, "method": "Learned potentials made this structure. NEP89 quenched the two films, and PET-MAD relaxed them, and then, with every mass set to 25 u, melted the middle of the stack at 5000 K, held it at 3200 K for 4.5 ps, cooled it to 1400 K in 9 ps and then to 100 K, and relaxed it. r²SCAN at 500 eV (PAW, Γ point, dipole correction) then relaxed it for up to 12 steps, towards 0.12 eV/Å. Atoms tagged 0 stayed where the potentials put them, and those tagged 2 moved as one body. The undoped stacks' and crystalline oxides' values were calculated beforehand in the DFT code, with the same PAW files. A threshold shift is the vacuum step of a blank, which is the same stack with a layer of HfO₂, less this stack's. In trials with C alone, no chain of bonds joined the silica to the hafnia in 12 of 16 cells. The shift of such a cell is that of two separate faces with the oxide between them, and not of a bonded gate stack. About half of the carbon was free CO₂.", "check_against_measurements": "This method missed its check: for six elements, differences between mean shifts were 0.32 V off, where 0.25 was allowed and predicting no change gives 0.44. That supports a large change's direction, and not its size. The other quantities are unchecked. No measured shift was compared for C. No measured shift was compared for Sn.", "limits": "There is no silicon channel, gate metal or fixed charge, and the layer was put at the interface by hand. The potentials have no explicit long-range electrostatics. PET-MAD's energies favour large dipoles more than r²SCAN's do, so it probably exaggerates differences between layers. The slab's free faces can set its gap. The melt's height is fixed by an assumed volume for each oxide, which the added thickness mostly repeats.", "note": "This is one small glass. Its step scatters from glass to glass by 0.6 to 1.2 V, depending on the layer, so only the mean of many is a prediction. A state's shares are as the DFT code divides it among the atoms, and another division would give other shares.", "zero_of_the_shifts": "The blank only adds HfO₂ to HfO₂, which should shift nothing, yet its vacuum step lies 0.26 ± 0.05 V from that of the stack with no layer, for an unknown cause. So the zero of these shifts is unsure by about that much, and those from the blank were mostly more negative than the measured ones. This layer's mean shift is negative from the blank and positive from the stack with no layer, so the calculation doesn't show which way it moves a threshold.", "threshold_shift_of_all_cells_V": {"mean": -0.036, "standard_error": 0.083, "cells": 109, "mean_from_the_stack_with_no_layer": 0.243}, "r2SCAN": {"vacuum_step_hafnia_less_silica_eV": -1.426, "slab_gap_eV": 2.681, "highest_filled_state_shares": {"O": 0.94, "Si": 0.0, "Hf": 0.0, "Sn": 0.02, "C": 0.04}, "lowest_empty_state_shares": {"O": 0.58, "Si": 0.04, "Hf": 0.03, "Sn": 0.33, "C": 0.02}, "threshold_shift_V": -0.518, "largest_force_left_eV_per_angstrom": 0.066, "dopants": {"C": {"effective_coordination_number": 2.34, "oxygen_bond_angstrom": 1.215, "share_of_its_oxygens_on_Si": 0.2, "share_of_its_oxygens_on_Hf": 0.0}, "Sn": {"effective_coordination_number": 4.74, "oxygen_bond_angstrom": 2.011, "share_of_its_oxygens_on_Si": 0.6, "share_of_its_oxygens_on_Hf": 0.48}}, "Si_O_Si_bridges": 37, "oxygens_on_one_Si": 22, "O_O_bonds": 0}, "structure_from_the_learned_potentials": {"cell_angstrom": [10.5, 10.5, 30.0], "elements": "O O O O O Si Si O Si Si Si Si O O O O O O Si O O O Si O Si Si O Si Si O O O O O O Si O O O O Si O O O O Si Si Si O O O Si Si Si O O O O O O O Si O O O Si O O Si Si O O Hf Hf O Hf Hf O Hf O O O O O Hf O O O O Hf O O Hf Hf Hf Hf Hf O Hf O O Hf Hf O O O O O O O O Hf O O Hf O Hf O O O O O Hf O O Hf O O O O O Hf O O O O Hf O Hf O O O Hf O O Sn O O O O O C Sn O O O O O O O O Sn C O Sn Sn Sn O", "tags": "111000101010110100111100010011000101110011101011010100111101110001110000212121122211121111122121111122212111222222222221211111122122211121121222111111111111111111111111", "positions_angstrom": [[6.931, 9.408, 12.18], [1.411, 7.755, 10.143], [0.076, 3.053, 15.897], [3.056, 2.138, 5.47], [9.836, 2.84, 7.762], [6.588, 8.017, 8.719], [9.183, 7.839, 14.695], [6.633, 6.939, 7.515], [2.85, 8.233, 9.579], [5.746, 5.693, 7.027], [4.322, 2.893, 11.228], [9.728, 3.36, 6.208], [4.25, 4.158, 12.318], [3.96, 6.707, 19.772], [7.892, 8.933, 8.564], [7.645, 8.403, 14.973], [4.562, 0.267, 6.637], [6.863, 2.815, 7.702], [6.474, 7.822, 11.88], [2.811, 2.912, 10.618], [3.792, 9.767, 13.243], [6.389, 7.56, 10.271], [1.737, 2.535, 6.303], [1.404, 1.349, 7.379], [3.181, 6.99, 6.882], [0.199, 7.05, 9.329], [0.522, 5.616, 8.711], [4.098, 9.515, 7.503], [0.414, 1.967, 17.092], [2.093, 0.699, 11.82], [2.936, 9.624, 8.655], [5.341, 8.984, 8.393], [10.031, 4.957, 6.333], [7.264, 0.465, 20.16], [1.696, 6.51, 6.481], [1.495, 2.076, 11.146], [3.598, 8.365, 11.018], [2.771, 7.384, 13.631], [3.284, 7.019, 8.517], [5.412, 4.876, 8.388], [9.982, 0.129, 15.235], [0.545, 1.746, 9.88], [1.616, 4.618, 14.906], [1.871, 3.975, 7.072], [4.693, 8.915, 15.911], [6.883, 3.196, 6.108], [7.569, 3.412, 17.562], [6.029, 1.433, 15.98], [3.531, 8.483, 6.381], [1.392, 6.787, 16.278], [0.426, 2.668, 5.347], [3.725, 8.241, 12.642], [5.512, 3.273, 8.502], [0.095, 1.511, 8.335], [9.554, 6.675, 10.382], [7.736, 6.998, 12.431], [9.437, 6.314, 14.995], [9.628, 6.766, 17.619], [6.562, 4.777, 5.978], [0.757, 2.886, 12.363], [4.596, 1.454, 11.92], [9.35, 9.426, 8.903], [9.449, 0.382, 8.237], [4.343, 6.039, 6.302], [8.344, 2.953, 5.5], [3.402, 0.794, 12.809], [5.446, 2.976, 10.074], [5.182, 7.525, 12.778], [0.892, 5.282, 7.173], [4.426, 1.811, 6.26], [4.299, 2.592, 7.684], [5.72, 2.302, 5.412], [7.344, 1.785, 24.223], [0.409, 3.026, 20.426], [2.091, 0.642, 24.642], [0.383, 8.461, 20.539], [3.843, 1.792, 24.222], [5.63, 8.366, 18.714], [9.101, 0.538, 19.189], [2.088, 5.895, 24.65], [0.341, 3.045, 22.643], [9.091, 8.335, 24.591], [5.452, 9.398, 21.054], [2.322, 2.118, 19.912], [3.768, 3.473, 20.56], [5.596, 0.641, 24.645], [4.714, 1.519, 16.858], [4.625, 4.982, 14.399], [1.986, 4.408, 21.002], [6.848, 2.476, 20.384], [4.992, 1.953, 19.789], [0.339, 5.57, 22.835], [3.839, 7.045, 24.22], [3.47, 1.306, 18.386], [9.092, 9.703, 23.113], [5.562, 6.058, 18.535], [7.195, 8.78, 20.327], [5.656, 4.093, 21.064], [8.822, 5.688, 19.24], [6.644, 6.652, 17.015], [9.089, 5.893, 24.653], [0.34, 1.788, 24.223], [5.592, 9.706, 23.117], [10.03, 8.975, 15.737], [5.591, 5.897, 24.649], [2.122, 9.372, 21.035], [0.193, 9.656, 18.787], [3.952, 4.401, 18.772], [7.344, 0.32, 22.825], [5.59, 3.084, 24.597], [9.092, 3.08, 24.605], [2.09, 9.709, 23.113], [2.088, 8.336, 24.586], [0.34, 8.296, 22.633], [7.342, 7.042, 24.222], [0.34, 0.323, 22.827], [9.091, 4.452, 23.13], [7.35, 3.043, 22.644], [5.587, 8.338, 24.592], [10.393, 2.246, 18.577], [3.842, 8.297, 22.634], [8.14, 9.137, 18.466], [10.465, 5.182, 16.319], [0.896, 4.746, 18.197], [8.832, 4.39, 17.367], [6.824, 8.61, 17.124], [8.796, 0.444, 14.22], [7.346, 8.292, 22.635], [3.84, 5.57, 22.837], [10.001, 6.756, 20.326], [3.844, 0.323, 22.829], [5.591, 4.458, 23.127], [2.093, 3.083, 24.597], [3.136, 1.862, 14.004], [9.164, 4.184, 20.584], [7.848, 2.162, 18.567], [0.339, 7.044, 24.219], [6.924, 2.792, 16.228], [3.817, 8.68, 20.163], [9.09, 0.637, 24.643], [1.71, 7.624, 18.961], [7.343, 5.569, 22.836], [2.088, 4.456, 23.126], [3.843, 3.045, 22.64], [7.181, 6.69, 19.838], [1.354, 2.655, 14.244], [10.299, 8.243, 8.284], [0.813, 0.728, 14.629], [9.674, 1.508, 20.787], [3.468, 9.929, 18.672], [9.946, 8.43, 13.397], [3.572, 9.21, 16.02], [7.036, 10.162, 14.016], [5.794, 1.124, 14.38], [3.837, 6.251, 16.963], [9.557, 9.594, 10.51], [6.718, 4.301, 18.655], [6.242, 3.898, 13.337], [9.829, 0.744, 16.76], [9.121, 9.406, 20.922], [2.454, 9.451, 16.088], [3.037, 6.021, 15.078], [5.122, 4.327, 13.363], [6.853, 0.034, 16.317], [0.475, 8.204, 17.439], [9.215, 8.068, 11.665], [2.518, 5.811, 18.515], [1.965, 1.643, 17.082]]}, "structure_after_r2SCAN": {"cell_angstrom": [10.5, 10.5, 30.0], "elements": "O O O O O Si Si O Si Si Si Si O O O O O O Si O O O Si O Si Si O Si Si O O O O O O Si O O O O Si O O O O Si Si Si O O O Si Si Si O O O O O O O Si O O O Si O O Si Si O O Hf Hf O Hf Hf O Hf O O O O O Hf O O O O Hf O O Hf Hf Hf Hf Hf O Hf O O Hf Hf O O O O O O O O Hf O O Hf O Hf O O O O O Hf O O Hf O O O O O Hf O O O O Hf O Hf O O O Hf O O Sn O O O O O C Sn O O O O O O O O Sn C O Sn Sn Sn O", "tags": "111000101010110100111100010011000101110011101011010100111101110001110000212121122211121111122121111122212111222222222221211111122122211121121222111111111111111111111111", "positions_angstrom": [[7.056, 9.154, 12.128], [1.381, 7.758, 10.117], [0.077, 2.751, 15.752], [3.056, 2.138, 5.47], [9.836, 2.84, 7.762], [6.588, 8.017, 8.719], [9.23, 7.513, 14.576], [6.633, 6.939, 7.515], [2.829, 8.218, 9.567], [5.746, 5.693, 7.027], [4.367, 2.729, 11.206], [9.728, 3.36, 6.208], [4.289, 3.938, 12.354], [4.008, 6.355, 19.713], [7.892, 8.933, 8.564], [7.701, 8.094, 14.877], [4.562, 0.267, 6.637], [6.863, 2.815, 7.702], [6.508, 7.574, 11.83], [2.854, 2.768, 10.612], [3.85, 9.566, 13.2], [6.376, 7.446, 10.221], [1.737, 2.535, 6.303], [1.404, 1.349, 7.379], [3.181, 6.99, 6.882], [0.176, 7.067, 9.282], [0.522, 5.616, 8.711], [4.098, 9.515, 7.503], [0.441, 1.676, 16.951], [2.158, 0.517, 11.739], [2.936, 9.624, 8.655], [5.341, 8.984, 8.393], [10.031, 4.957, 6.333], [7.318, 0.187, 20.042], [1.696, 6.51, 6.481], [1.545, 1.92, 11.122], [3.608, 8.237, 10.989], [2.832, 7.157, 13.588], [3.284, 7.019, 8.517], [5.412, 4.876, 8.388], [10.086, -0.212, 15.095], [0.558, 1.684, 9.874], [1.728, 4.299, 14.877], [1.871, 3.975, 7.072], [4.692, 8.575, 15.823], [6.883, 3.196, 6.108], [7.622, 3.106, 17.42], [6.053, 1.178, 15.814], [3.531, 8.483, 6.381], [1.433, 6.5, 16.11], [0.426, 2.668, 5.347], [3.754, 8.045, 12.598], [5.512, 3.273, 8.502], [0.095, 1.511, 8.335], [9.464, 6.72, 10.255], [7.778, 6.757, 12.34], [9.478, 5.988, 14.88], [9.7, 6.466, 17.508], [6.562, 4.777, 5.978], [0.816, 2.676, 12.368], [4.653, 1.254, 11.814], [9.356, 9.426, 8.884], [9.449, 0.382, 8.237], [4.343, 6.039, 6.302], [8.344, 2.953, 5.5], [3.479, 0.581, 12.721], [5.478, 2.933, 10.064], [5.213, 7.332, 12.726], [0.892, 5.282, 7.173], [4.426, 1.811, 6.26], [4.299, 2.592, 7.684], [5.72, 2.302, 5.412], [7.346, 1.421, 24.086], [0.443, 2.654, 20.286], [2.093, 0.277, 24.505], [0.393, 8.1, 20.407], [3.845, 1.427, 24.085], [5.627, 8.011, 18.588], [9.128, 0.205, 19.018], [2.09, 5.531, 24.513], [0.343, 2.68, 22.506], [9.093, 7.97, 24.454], [5.45, 9.079, 20.906], [2.351, 1.786, 19.751], [3.796, 3.125, 20.436], [5.598, 0.277, 24.508], [4.736, 1.234, 16.68], [4.744, 4.796, 14.393], [2.009, 4.067, 20.85], [6.891, 2.202, 20.207], [5.028, 1.645, 19.613], [0.341, 5.206, 22.698], [3.841, 6.681, 24.083], [3.514, 1.009, 18.23], [9.094, 9.338, 22.976], [5.595, 5.725, 18.433], [7.196, 8.474, 20.189], [5.671, 3.776, 20.915], [8.882, 5.363, 19.109], [6.708, 6.315, 16.927], [9.091, 5.529, 24.516], [0.342, 1.424, 24.086], [5.594, 9.342, 22.98], [10.095, 8.65, 15.615], [5.593, 5.533, 24.512], [2.131, 9.023, 20.891], [0.201, 9.298, 18.649], [3.996, 4.054, 18.641], [7.346, -0.044, 22.688], [5.592, 2.719, 24.46], [9.094, 2.715, 24.468], [2.092, 9.344, 22.976], [2.09, 7.972, 24.449], [0.342, 7.932, 22.496], [7.344, 6.678, 24.085], [0.342, -0.041, 22.69], [9.093, 4.088, 22.993], [7.352, 2.678, 22.507], [5.589, 7.973, 24.455], [10.412, 1.954, 18.423], [3.844, 7.933, 22.497], [8.113, 8.85, 18.31], [10.522, 4.88, 16.192], [0.955, 4.438, 18.049], [8.877, 4.092, 17.244], [6.807, 8.272, 16.993], [8.9, 0.108, 14.082], [7.348, 7.928, 22.498], [3.842, 5.205, 22.7], [10.132, 6.337, 20.195], [3.846, -0.041, 22.692], [5.593, 4.093, 22.99], [2.095, 2.718, 24.46], [3.237, 1.626, 13.938], [9.136, 3.772, 20.403], [7.887, 1.822, 18.381], [0.341, 6.68, 24.082], [6.956, 2.518, 16.085], [3.82, 8.348, 20.015], [9.092, 0.272, 24.506], [1.802, 7.318, 18.827], [7.345, 5.205, 22.699], [2.09, 4.091, 22.989], [3.845, 2.681, 22.503], [7.256, 6.384, 19.71], [1.444, 2.353, 14.206], [10.312, 8.268, 8.23], [0.916, 0.4, 14.5], [9.821, 1.074, 20.62], [3.515, 9.632, 18.521], [10.016, 8.105, 13.294], [3.578, 8.885, 15.963], [7.111, 9.896, 13.979], [5.914, 0.925, 14.197], [3.866, 5.972, 16.907], [9.575, 9.587, 10.491], [6.759, 3.955, 18.538], [6.357, 3.803, 13.234], [9.902, 0.418, 16.614], [9.122, 9.012, 20.778], [2.457, 9.148, 16.027], [3.096, 5.759, 15.012], [5.216, 4.16, 13.328], [6.838, -0.27, 16.134], [0.562, 7.885, 17.299], [9.132, 8.054, 11.601], [2.568, 5.467, 18.466], [2.001, 1.393, 16.922]]}, "run_times": ["melt and quench of 2 cells with the learned potential PET-MAD, 64 runs (168 atoms): 2,251 to 5,944 s each on 4 vCPUs (AMD EPYC, Intel Xeon).", "r²SCAN relaxation, 119 runs (168 atoms): 182 to 920 s each on 16 vCPUs (AMD EPYC, Intel Xeon).", "HSE06 single point, 4 runs (168 atoms): 528 to 928 s each on 16 vCPUs (AMD EPYC, Intel Xeon)."]}